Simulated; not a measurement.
{"formula": "KMo3O6(PO4)2", "space_group": "P2_1/m", "property": "magnetic ground state among collinear orders", "method": {"name": "r²SCAN+U (U = 2.7 eV on Mo)", "program": "dft", "known_error": "On oxides and halides with a U in our tests, it told rightly whether a magnet has a net moment or is an antiferromagnet in 158 of 184, missed measured ordered moments by 0.3 μB on average, and gave an order to 10 of 11 that really have none. Its competing phases and elements may have used one too. Put on one zero, their energies agreed within 0.13 meV per atom in nine of ten, but about one magnetic run in fifty ended in another state."}, "notes": ["The moments are spins alone, and a site's is that within a sphere whose radius is about 0.4 of its atom's shortest bond. That holds only a third to three quarters of a 4d or 5d ion's spin.", "A label such as Mo2 counts that element's sites, in the structure's order.", "The gap in r²SCAN+U may be too narrow, but a U on Mo or W can also open a gap in a crystal that is really a metal.", "A U can give moments to a compound with one d electron that really has none, as it does the metal SrVO₃, and VO₂, whose ions really pair."], "caution": "Some of these results are doubtful; see the notes after them.", "values": {"magnetic_order": "ferromagnetic", "kind_of_order_is_decided_in_this_method": false, "net_moment_μB_per_formula_unit": 1.0, "magnetisation_T": 0.042, "site_moments_μB": {"Mo2": 0.4, "Mo3": 0.05, "O6": -0.04, "O7": -0.09}, "list_of_orders": [{"order": "spins opposed in half of the Mo2–Mo2 pairs at 5.14 Å, half at 5.70 Å and half at 10.28 Å", "energy_meV_per_magnetic_atom": -0.6}, {"order": "spins opposed in none of the Mo2–Mo2 pairs at 5.14 Å, all at 5.70 Å and all at 10.28 Å", "energy_meV_per_magnetic_atom": 0.0}, {"order": "spins opposed in none of the Mo2–Mo2 pairs at 5.14 Å, all at 5.70 Å and none at 10.28 Å", "energy_meV_per_magnetic_atom": 0.0}, {"order": "parallel spins", "energy_meV_per_magnetic_atom": 0}, {"order": "spins opposed in all of the Mo2–Mo2 pairs at 5.14 Å, all at 5.70 Å and all at 10.28 Å", "energy_meV_per_magnetic_atom": 0.1}]}, "structure": {"cell": {"a": 8.719, "b": 6.411, "c": 10.644, "beta": 111.52}, "sites": [["K", "2e", 0.0133, 0.25, 0.2485], ["Mo", "2e", 0.3405, 0.25, 0.8781], ["Mo", "2e", 0.7339, 0.25, 0.5084], ["Mo", "2e", 0.747, 0.25, 0.83], ["P", "2e", 0.3538, 0.25, 0.5634], ["P", "2e", 0.3887, 0.25, 0.1992], ["O", "2e", 0.2902, 0.25, 0.6796], ["O", "2e", 0.4517, 0.25, 0.0821], ["O", "2e", 0.5356, 0.25, 0.3323], ["O", "2e", 0.5419, 0.25, 0.6154], ["O", "2e", 0.5675, 0.25, 0.8853], ["O", "2e", 0.8494, 0.25, 0.7047], ["O", "2e", 0.888, 0.25, 0.4508], ["O", "2e", 0.9131, 0.25, 0.9733], ["O", "4f", 0.2255, 0.0344, 0.872], ["O", "4f", 0.2769, 0.0601, 0.1895], ["O", "4f", 0.2832, 0.0605, 0.4724]], "relaxed_in": "r²SCAN+U (U = 2.7 eV on Mo)", "starting_structure": "a measured one from the Crystallography Open Database"}, "ground_state": {"method": "r²SCAN+U", "program": "dft", "energy_above_hull_meV_per_atom": 0}, "notes_on_the_results": {"notes": ["By their coarse meshes of k-points, the list's energies can be several meV off.", "The lowest orders that were compared lie within 1 meV per magnetic atom of each other, so in this method the crystal would order only below about 10 K, if at all, unless other pairs of spins couple more strongly.", "The magnetic order is undecided, since the lowest states are too close to rank with confidence. One of them has opposed spins and no net moment, and the values are for another.", "No state is clearly lower than this one, of those found from ten collinear starts. The list's distances and energies, per magnetic atom, are from rougher runs with fewer k-points, on the structure relaxed from parallel spins. With the full k-points, and relaxed only where that promised a gain, the best other state lies 0.6 meV per magnetic atom lower. That is so slight that parallel spins are shown by convention. The gap depends on the order: in r²SCAN+U and on the same k-points, another state, with opposed spins and no net moment, has a gap that is 0.14 eV wider. The list leaves out further states, from 0.0 up. The atoms that count as magnetic here are 1/3 of the Mo.", "The electrons with a U may settle in several states, and this is the lowest that a search found in this cell."]}}